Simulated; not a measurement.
{"formula": "CsCu2SbCl6", "space_group": "R-3", "property": "relaxed structure and formation energy", "method": {"name": "r²SCAN+rVV10", "program": "dft"}, "notes": ["The values with spin–orbit coupling rest on a further run, with no atom moved. All the others leave it out.", "The hull is built from a list of measured and predicted phases of these elements, in the same method. Most of those were relaxed by a learned potential and then loosely by DFT, which in a few left the potential's cell as it was.", "In our tests the cohesive energies of 22 transition metals missed by 0.4 eV per atom on average, and a compound carries its elements' errors in proportion.", "The formation energy is relative to bcc Cs, fcc Cu, rhombohedral Sb and Cl₂ molecules.", "Our list of phases has no other structure of this formula, so none was compared.", "r²SCAN binds monovalent Cu in halides too weakly against divalent Cu and the metal, by 0.3 to 0.5 eV for each Cu atom in our tests against measurement. So it makes the real CuCl, CuBr and CuI unstable, and halides with less Cu too stable.", "r²SCAN+rVV10 puts Cu's and Ag's filled d levels too high, so such a compound's gap is typically 1 to 2 eV too narrow, and can close.", "With spin–orbit coupling a gap in r²SCAN+rVV10 is usually too narrow, so it needn't be nearer the real one than the gap without."], "values": {"formation_energy_eV_per_atom": -1.103, "energy_above_hull_meV_per_atom": 99, "cohesive_energy_eV_per_atom": 3.07, "band_gap_eV": 2.24, "gap_is_direct": false, "least_direct_gap_eV": 2.31, "density_g_per_cm3": 3.14, "volume_Å3_per_atom": 31.48, "magnetic_order": "none", "formation_energy_with_spin_orbit_eV_per_atom": -1.098, "band_gap_with_spin_orbit_eV": 2.08, "least_direct_gap_with_spin_orbit_eV": 2.11, "dimensions_of_bonding": 3, "is_polar": false, "nearest_neighbours_Å": {"Cu–Cl": 2.22, "Sb–Cl": 2.67, "Cs–Cl": 3.41}, "neighbours": {"Cs": "6 Cl at 3.41 Å", "Cu": "3 Cl at 2.22 Å [CuCl₃ trigonal plane]", "Sb": "6 Cl at 2.67 Å [SbCl₆ octahedron]", "Cl": "1 Cu at 2.22 Å, 1 Sb at 2.67 Å (Cu–Cl–Sb 113°) and 1 Cs at 3.41 Å"}, "lowest_mixture_of_other_formulas": [{"formula": "Cs3Sb2Cl9", "space_group": "P-3m1", "share_of_atoms": 0.42, "formation_energy_eV_per_atom": -1.716, "structure_is_from": "the Materials Project"}, {"formula": "Cu3Cl4", "space_group": "I-42m", "share_of_atoms": 0.35, "formation_energy_eV_per_atom": -0.725, "structure_is_from": "OQMD"}, {"formula": "CsSb4Cl13", "space_group": "I-4", "share_of_atoms": 0.18, "formation_energy_eV_per_atom": -1.262, "structure_is_by_analogy": true}, {"formula": "Cu", "share_of_atoms": 0.05}], "energy_above_that_mixture_meV_per_atom": 99}, "structure": {"cell": {"a": 6.707, "c": 24.239}, "sites": [["Cs", "3a", 0, 0, 0], ["Cu", "6c", 0, 0, 0.2212], ["Sb", "3b", 0, 0, 0.5], ["Cl", "18f", 0.0009, 0.3443, 0.1038]], "relaxed_in": "r²SCAN+rVV10", "before_relaxation": {"source": "a calculated one from the Alexandria database", "space_group": "R-3", "cell": {"a": 7.072, "c": 23.084}, "sites": [["Cs", "3a", 0, 0, 0], ["Cu", "6c", 0, 0, 0.2286], ["Sb", "3b", 0, 0, 0.5], ["Cl", "18f", 0.0026, 0.3811, 0.0986]]}}, "notes_on_the_results": {"notes": ["DFT reaches this structure both by itself and after a learned potential has taken the relaxation's first steps. No distortion of lower symmetry was looked for, except any that an order of spins or orbitals brings, so the crystal may be unstable against one.", "Through its 3 Cl, Cu shares corners with 3 Sb. Through its 6 Cl, Sb shares corners with 6 Cu. That count leaves out Cs.", "No moments survive from a start with parallel spins.", "The band gap is indirect, from the zone-boundary point k = (0.5, 0, 0.5) to the zone-boundary point k = (0, 0, 1.5). The least direct gap lies at the zone-boundary point k = (0, 0, 1.5). Here k is in the reciprocal axes of the conventional cell."], "on_the_method": {"known_error": "On compounds with a large volume per atom in our tests, it missed measured formation enthalpies by 0.06 eV per atom and volumes by 1.7% on average. Its competing phases and elements may have used any of our builds. Put on one zero, their energies agreed within 0.13 meV per atom in nine of ten, but about one magnetic run in fifty ended in another state."}}, "run_times": {"relaxation_and_ground_state": ["The learned potential PET-MAD, first guess at the structure, which DFT may not use (10 atoms): 15 s on 4 vCPUs (Intel Xeon).", "r²SCAN+rVV10 single point, 3 runs (10 atoms): from 5 s (25 k-points) to 9 s (32 k-points, spin-polarised) on 4 vCPUs (Intel Xeon), summing to 23 s.", "r²SCAN+rVV10 single point (10 atoms, 196 k-points): 7 s on 16 vCPUs (Intel Xeon).", "r²SCAN+rVV10 relaxation, 2 runs (10 atoms): 23 s (25 k-points, 7 steps) and 24 s (32 k-points, 6 steps) on 4 vCPUs (Intel Xeon).", "r²SCAN+rVV10 single point with band energies (10 atoms, 32 k-points, bands at 51 k-points): 11 s on 16 vCPUs (Intel Xeon).", "r²SCAN+rVV10 single point with band energies (10 atoms, 32 k-points, bands at 26 k-points): 11 s on 4 vCPUs (Intel Xeon).", "r²SCAN+rVV10+SOC single point with band energies, 2 runs (10 atoms, 25 k-points): 7 s (bands at 8 k-points) and 9 s (with a search for the band edges over many further k-points) on 16 vCPUs (Intel Xeon).", "Together these used 15 vCPU-minutes."]}}